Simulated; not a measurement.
{"formula": "C8H5KO4", "space_group": "Pca2_1", "property": "electric field gradients and quadrupole couplings", "method": {"name": "r²SCAN+rVV10", "program": "dft", "known_error": "In our tests on 74 crystals, 83 quadrupole couplings of various elements lay typically 10% from the measured ones, and within 25% four times in five, though small ones can be far off."}, "notes": ["The gradients are for atoms at rest. Vzz is the tensor's principal value of largest size. A coupling is the size of eQVzz/h, for the isotope's tabulated quadrupole moment Q (Stone, IAEA, INDC(NDS)-0833, 2021). A site's number counts its element's sites in the structure's order.", "Our tests had no ²H. Where water or a CH₃, NH₃ or NH₄ group turns, a measured coupling is an average, and can be far smaller.", "The remaining notes are on the crystal's structure and ground state.", "The gap in r²SCAN+rVV10 is typically 20 to 30% too narrow, by our tests."], "values": {"sites": {"K": {"Vzz_1e21_V_per_m2": 1.48, "asymmetry": 0.32, "Vzz_axis": "at 81° to its shortest bond (to O)", "isotope": "39K", "quadrupole_coupling_size_MHz": 2.15, "highest_NQR_line_MHz": 1.1}, "H1": {"Vzz_1e21_V_per_m2": 2.84, "asymmetry": 0.06, "isotope": "2H", "quadrupole_coupling_size_MHz": 0.197, "highest_NQR_line_MHz": 0.15}, "H2": {"Vzz_1e21_V_per_m2": 1.7, "asymmetry": 0.12, "isotope": "2H", "quadrupole_coupling_size_MHz": 0.117, "highest_NQR_line_MHz": 0.091}, "H3": {"Vzz_1e21_V_per_m2": 2.88, "asymmetry": 0.05, "isotope": "2H", "quadrupole_coupling_size_MHz": 0.199, "highest_NQR_line_MHz": 0.152}, "H4": {"Vzz_1e21_V_per_m2": 2.86, "asymmetry": 0.04, "isotope": "2H", "quadrupole_coupling_size_MHz": 0.198, "highest_NQR_line_MHz": 0.15}, "H5": {"Vzz_1e21_V_per_m2": 2.87, "asymmetry": 0.07, "isotope": "2H", "quadrupole_coupling_size_MHz": 0.199, "highest_NQR_line_MHz": 0.152}, "C1": {"Vzz_1e21_V_per_m2": 2.95, "asymmetry": 0.06}, "C2": {"Vzz_1e21_V_per_m2": 2.84, "asymmetry": 0.24}, "C3": {"Vzz_1e21_V_per_m2": 2.0, "asymmetry": 0.54}, "C4": {"Vzz_1e21_V_per_m2": 3.27, "asymmetry": 0.13}, "C5": {"Vzz_1e21_V_per_m2": 3.87, "asymmetry": 0.26}, "C6": {"Vzz_1e21_V_per_m2": 3.24, "asymmetry": 0.09}, "C7": {"Vzz_1e21_V_per_m2": 2.81, "asymmetry": 0.12}, "C8": {"Vzz_1e21_V_per_m2": 3.65, "asymmetry": 0.72}, "O1": {"Vzz_1e21_V_per_m2": -11.2, "asymmetry": 0.8, "isotope": "17O", "quadrupole_coupling_size_MHz": 6.96, "highest_NQR_line_MHz": 1.9}, "O2": {"Vzz_1e21_V_per_m2": -13.5, "asymmetry": 0.35, "isotope": "17O", "quadrupole_coupling_size_MHz": 8.35, "highest_NQR_line_MHz": 2.45}, "O3": {"Vzz_1e21_V_per_m2": -14.4, "asymmetry": 0.19, "isotope": "17O", "quadrupole_coupling_size_MHz": 8.92, "highest_NQR_line_MHz": 2.66}, "O4": {"Vzz_1e21_V_per_m2": 12.1, "asymmetry": 0.04, "isotope": "17O", "quadrupole_coupling_size_MHz": 7.49, "highest_NQR_line_MHz": 2.25}}}, "structure": {"cell": {"a": 9.493, "b": 13.056, "c": 6.332}, "sites": [["K", "4a", 0.095, 0.0368, 0.0106], ["H", "4a", 0.0496, 0.5325, 0.1375], ["H", "4a", 0.1194, 0.7829, 0.2048], ["H", "4a", 0.1501, 0.5888, 0.5888], ["H", "4a", 0.2602, 0.4763, 0.3397], ["H", "4a", 0.2697, 0.3029, 0.492], ["C", "4a", 0.0534, 0.4565, 0.2065], ["C", "4a", 0.063, 0.2611, 0.387], ["C", "4a", 0.056, 0.7076, 0.7733], ["C", "4a", 0.059, 0.6104, 0.6815], ["C", "4a", 0.0712, 0.1589, 0.4957], ["C", "4a", 0.1711, 0.4252, 0.3204], ["C", "4a", 0.1767, 0.3276, 0.4071], ["C", "4a", 0.177, 0.7788, 0.7469], ["O", "4a", -0.0016, 0.8527, 0.1657], ["O", "4a", 0.1481, 0.0917, 0.4165], ["O", "4a", 0.1621, 0.8723, 0.7435], ["O", "4a", 0.2013, 0.7317, 0.2284]], "relaxed_in": "r²SCAN+rVV10", "starting_structure": "a measured one from the Crystallography Open Database"}, "ground_state": {"method": "r²SCAN+rVV10", "program": "dft", "energy_above_hull_meV_per_atom": 163, "magnetic_order": "none"}, "run_times": {"this_property": ["r²SCAN+rVV10 single point with electric field gradients (72 atoms, 48 k-points): 36 s on 16 vCPUs (AMD EPYC)."]}}